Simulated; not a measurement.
{"formula": "NaTlBa2Br6", "space_group": "R3", "property": "relaxed structure and formation energy", "method": {"name": "r²SCAN+rVV10", "program": "our DFT code"}, "notes": ["A learned potential took the relaxation's first steps, and DFT finished it. No distortion of lower symmetry was looked for, except any that an order of spins or orbitals brings, so the crystal may be unstable against one.", "The values with spin–orbit coupling rest on a further run, with no atom moved. All the others leave it out. In our tests on six compounds, our DFT code and VASP differed by 0.01 eV per atom on average in the coupling's effect on the formation energy.", "The hull is built from a list of measured and predicted phases of these elements, in the same method. Most of those were relaxed by a learned potential and then loosely by DFT, which in a few left the potential's cell as it was.", "Without spin–orbit coupling, which lowers free atoms of Tl, Pb, Bi and Po, the cohesive energy is too high.", "A label such as Ba1 counts that element's sites, in the structure's order.", "Our list of phases has no other structure of this formula, so none was compared.", "Without spin–orbit coupling, the gap in r²SCAN+rVV10 of a halide of Tl or Pb is typically about 10% too narrow.", "With spin–orbit coupling a gap in r²SCAN+rVV10 is usually too narrow, so it needn't be nearer the real one than the gap without."], "values": {"formation_energy_eV_per_atom": -1.982, "energy_above_hull_meV_per_atom": 103, "cohesive_energy_eV_per_atom": 3.67, "band_gap_eV": 4.37, "gap_is_direct": true, "least_direct_gap_eV": 4.37, "density_g_per_cm3": 4.22, "volume_Å3_per_atom": 38.62, "magnetic_order": "none", "formation_energy_with_spin_orbit_eV_per_atom": -1.963, "band_gap_with_spin_orbit_eV": 4.13, "least_direct_gap_with_spin_orbit_eV": 4.13, "dimensions_of_bonding": 3, "is_polar": true, "nearest_neighbours_Å": {"Na–Br": 2.95, "Ba–Br": 3.17, "Tl–Br": 3.2}, "neighbours": {"Na": "6 Br (3 at 2.95 and 3 at 3.01 Å) [NaBr₆ octahedron, angles 82 to 100°]", "Tl": "6 Br (3 at 3.20 and 3 at 3.35 Å) [TlBr₆ octahedron, angles 81 to 105°]", "Ba1": "6 Br (3 at 3.20 and 3 at 3.24 Å) [BaBr₆ octahedron, angles 75 to 107°]", "Ba2": "6 Br (3 at 3.17 and 3 at 3.26 Å) [BaBr₆ octahedron, angles 78 to 105°]", "Br1": "1 Na at 2.95 Å, 2 Ba at 3.20 and 3.26 Å and 1 Tl at 3.35 Å", "Br2": "1 Na at 3.01 Å, 2 Ba at 3.17 and 3.24 Å and 1 Tl at 3.20 Å"}, "lowest_mixture_of_other_formulas": [{"formula": "BaBr2", "space_group": "Pnma", "share_of_atoms": 0.6, "formation_energy_eV_per_atom": -2.556, "structure_is_from": "the Materials Project"}, {"formula": "NaBr", "space_group": "Fm-3m", "share_of_atoms": 0.2, "formation_energy_eV_per_atom": -1.8, "structure_is_from": "the Materials Project"}, {"formula": "TlBr", "space_group": "Pm-3m", "share_of_atoms": 0.2, "formation_energy_eV_per_atom": -0.954, "structure_is_from": "the Materials Project"}], "energy_above_that_mixture_meV_per_atom": 103}, "structure": {"cell": {"a": 8.055, "c": 20.621}, "sites": [["Na", "3a", 0, 0, 0], ["Tl", "3a", 0, 0, 0.4918], ["Ba", "3a", 0, 0, 0.207], ["Ba", "3a", 0, 0, 0.6995], ["Br", "9b", 0.0071, 0.3712, 0.2657], ["Br", "9b", 0.0516, 0.6688, 0.7619]], "relaxed_in": "r²SCAN+rVV10", "before_relaxation": {"source": "a calculated one from the Alexandria database", "space_group": "R3", "cell": {"a": 8.141, "c": 21.667}, "sites": [["Na", "3a", 0, 0, 0], ["Tl", "3a", 0, 0, 0.4928], ["Ba", "3a", 0, 0, 0.2019], ["Ba", "3a", 0, 0, 0.6962], ["Br", "9b", 0.0113, 0.3648, 0.2667], ["Br", "9b", 0.051, 0.6731, 0.7616]]}}, "notes_on_the_results": {"notes": ["Through its 6 Br, Na shares a face with 1 Ba, edges with 3 Ba, and corners with 6 Tl and 3 Ba. Through its 6 Br, Tl shares a face with 1 Ba, edges with 3 Ba, and corners with 6 Na and 3 Ba. Through its 6 Br, Ba1 shares a face with 1 Na, edges with 3 Tl, and corners with 3 Na and 6 Ba (Ba–Br–Ba 124 to 133°). Through its 6 Br, Ba2 shares a face with 1 Tl, edges with 3 Na, and corners with 3 Tl and 6 Ba (Ba–Br–Ba 124 to 133°).", "The formation energy is relative to bcc Na, hcp Tl, bcc Ba and solid Br₂.", "No moments survive from a start with parallel spins.", "The band gap is direct, at the zone-boundary point k = (0, 0, 1.5). Here k is in the reciprocal axes of the conventional cell."], "on_the_method": {"known_error": "On compounds with a large volume per atom in our tests, it missed measured formation enthalpies by 0.06 eV per atom and volumes by 1.7% on average. Its competing phases and elements may have used any of our builds. Put on one zero, their energies agreed within 0.13 meV per atom in nine of ten, but about one magnetic run in fifty ended in another state."}}, "run_times": {"relaxation_and_ground_state": ["The learned potential PET-MAD, first guess at the structure, which DFT may not use (10 atoms): 15 s on 4 vCPUs (AMD EPYC).", "Our DFT code, r²SCAN+rVV10 single point, 2 runs (10 atoms): 11 s (16 k-points) and 18 s (3×3×3 k-mesh, spin-polarised) on 4 vCPUs (Intel Xeon).", "Our DFT code, r²SCAN+rVV10 relaxation (10 atoms, 3×3×3 k-mesh, 5 steps): 26 s on 4 vCPUs (Intel Xeon).", "Our DFT code, r²SCAN+rVV10 relaxation (10 atoms, 100 k-points, 2 steps): 5 s on 16 vCPUs (AMD EPYC).", "Our DFT code, r²SCAN+rVV10 single point with band energies (10 atoms, 3×3×3 k-mesh, bands at 43 k-points): 15 s on 16 vCPUs (Intel Xeon).", "Our DFT code, r²SCAN+rVV10 single point with band energies, 2 runs (10 atoms, 3×3×3 k-mesh): 17 s (bands at 12 k-points) and 18 s (bands at 7 k-points) on 4 vCPUs (Intel Xeon).", "Our DFT code, r²SCAN+rVV10+SOC single point with band energies, 2 runs (10 atoms, 16 k-points): 14 s (bands at 8 k-points) and 14 s (with a search for the band edges over many further k-points) on 16 vCPUs (Intel Xeon).", "Together these used 20 vCPU-minutes."]}}